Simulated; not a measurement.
{"formula": "Sr2ZrTcO6", "space_group": "P4/mmm", "property": "magnetic ground state among collinear orders", "method": {"name": "r²SCAN", "program": "dft", "known_error": "On insulators without a U in our tests, it told rightly whether a magnet has a net moment or is an antiferromagnet in 124 of 135, missed measured ordered moments by 0.4 μB on average, and gave an order to 9 of 22 that really have none. Its competing phases and elements may have used any of our builds. Put on one zero, their energies agreed within 0.13 meV per atom in nine of ten, but about one magnetic run in fifty ended in another state."}, "notes": ["The moments are spins alone, and a site's is that within a sphere whose radius is about 0.4 of its atom's shortest bond. That holds only a third to three quarters of a 4d or 5d ion's spin.", "A label such as O3 counts that element's sites, in the structure's order."], "caution": "Some of these results are doubtful; see the notes after them.", "values": {"magnetic_order": "antiferromagnetic", "kind_of_order_is_decided_in_this_method": true, "net_moment_μB_per_formula_unit": 0.0, "site_moments_μB": {"Tc": [1.53, -1.53], "O3": [0.07, -0.07]}, "list_of_orders": [{"order": "the ground state's order (spins opposed in all of the Tc–Tc pairs at 4.07 Å and none at 8.11 Å)", "energy_meV_per_magnetic_atom": -269}, {"order": "spins opposed in all of the Tc–Tc pairs at 4.07 Å and all at 8.11 Å", "energy_meV_per_magnetic_atom": -268}, {"order": "spins opposed in half of the Tc–Tc pairs at 4.07 Å and all at 8.11 Å", "energy_meV_per_magnetic_atom": -147}, {"order": "spins opposed in half of the Tc–Tc pairs at 4.07 Å and none at 8.11 Å", "energy_meV_per_magnetic_atom": -146}, {"order": "parallel spins", "energy_meV_per_magnetic_atom": 0}]}, "structure": {"cell": {"a": 4.055, "c": 8.129}, "sites": [["Sr", "2g", 0, 0, 0.259], ["Zr", "1c", 0.5, 0.5, 0], ["Tc", "1d", 0.5, 0.5, 0.5], ["O", "2e", 0, 0.5, 0.5], ["O", "2f", 0, 0.5, 0], ["O", "2h", 0.5, 0.5, 0.2563]], "relaxed_in": "r²SCAN", "starting_structure": "a calculated one from the Alexandria database"}, "ground_state": {"method": "r²SCAN", "program": "dft", "energy_above_hull_meV_per_atom": 41}, "notes_on_the_results": {"notes": ["By their coarse meshes of k-points, the list's energies can be several meV off.", "Spins are opposed in all of the Tc–Tc pairs at 4.06 Å and in none at 5.74 Å. The spins form alternating (110) layers, 2.9 Å apart. The pairs that O bridges at over 140° are Tc–O–Tc at 4.06 Å (180°), all opposed.", "This is the lowest state found from seven collinear starts. The list's distances and energies, per Tc, are from rougher runs with fewer k-points, on the structure relaxed from parallel spins. With the two compared states relaxed and with the full k-points, this state lies 279 meV per Tc below parallel spins. The list leaves out further states, from −3.3 up. In the list, the state at 0 is a metal.", "Without a U, the gap in r²SCAN of a compound with moments on an open d shell can be several times too narrow."]}}